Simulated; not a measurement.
{"formula": "AgGa4Sn", "space_group": "C2/m", "property": "electric field gradients and quadrupole couplings", "method": {"name": "r²SCAN", "program": "dft", "known_error": "In our tests on 74 crystals, 83 quadrupole couplings of various elements lay typically 10% from the measured ones, and within 25% four times in five, though small ones can be far off."}, "notes": ["The gradients are for atoms at rest. Vzz is the tensor's principal value of largest size. A coupling is the size of eQVzz/h, for the isotope's tabulated quadrupole moment Q (Stone, IAEA, INDC(NDS)-0833, 2021). A site's number counts its element's sites in the structure's order.", "Spin–orbit coupling is left out, which can move the gradients at and beside Sn. In our tests it moved some heavy elements' by next to nothing, and Bi's in Bi₂Se₃ by over half.", "The remaining notes are on the crystal's structure and ground state.", "r²SCAN puts grey tin, the reference for Sn, about 0.1 eV per atom too far below white tin, the metal (against the real difference in Mehl et al., arXiv:2010.07168). So a metal's formation energy can be about 0.1 eV too high for each Sn atom, as our fit to measured intermetallics also finds, with a wide scatter. That changes its energy above the hull only where elemental Sn is a competing phase."], "caution": "Some of these results are doubtful; see the notes after them.", "structure": {"cell": {"a": 6.942, "b": 5.033, "c": 7.128, "beta": 91.67}, "sites": [["Ag", "2a", 0, 0, 0], ["Ga", "4i", 0.123, 0, 0.3486], ["Ga", "4i", 0.3516, 0, 0.8786], ["Sn", "2d", 0, 0.5, 0.5]], "relaxed_in": "r²SCAN", "starting_structure": "a calculated one from the Alexandria database"}, "values": {"sites": {"Ag": {"Vzz_1e21_V_per_m2": 2.91, "asymmetry": 0.8}, "Ga1": {"Vzz_1e21_V_per_m2": -3.05, "asymmetry": 0.66, "Vzz_axis": "towards a neighbouring Ag", "isotope": "69Ga", "quadrupole_coupling_size_MHz": 12.6, "highest_NQR_line_MHz": 6.74}, "Ga2": {"Vzz_1e21_V_per_m2": -4.26, "asymmetry": 0.02, "Vzz_axis": "at 38° to its shortest bond (to Ag)", "isotope": "69Ga", "quadrupole_coupling_size_MHz": 17.6, "highest_NQR_line_MHz": 8.8}, "Sn": {"Vzz_1e21_V_per_m2": -6.2, "asymmetry": 0.67}}}, "ground_state": {"method": "r²SCAN", "program": "dft", "energy_above_hull_meV_per_atom": 132, "magnetic_order": "none"}, "notes_on_the_results": {"notes": ["By Löwdin's projections, Ga1's p orbital along the axis of Vzz holds 0.69 electrons, and the two across it 0.60 each on average; Ga2's p orbital along the axis of Vzz holds 0.70 electrons, and the two across it 0.61 each on average. These counts move charge from anions to cations, so they compare only between sites with like neighbours, and to about 0.03 electron. In our tests an imbalance of under 0.2 electron followed the gradient poorly.", "At Ag and Sn, a coarser mesh of k-points may change the gradient by up to a quarter, or by 0.04 × 10²¹ V/m² where it is small.", "Where the asymmetry is near 1, Vzz's sign and axis say little."]}, "run_times": {"this_property": ["r²SCAN single point with electric field gradients, 2 runs (6 atoms): 15 s (1,575 k-points) and 24 s (3,249 k-points) on 16 vCPUs (AMD EPYC).", "r²SCAN single point (6 atoms, 768 k-points): 38 s on 4 vCPUs (AMD EPYC).", "Together these used 13 vCPU-minutes."]}}